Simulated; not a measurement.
{"formula": "Co10Ge3O16", "space_group": "R-3m", "property": "pair of antisites", "of": {"defect": "Co and Ge on each other's sites", "charge": 0}, "method": {"name": "r²SCAN+U (U = 2.3 eV on Co) supercell, relaxed in a fixed cell", "program": "dft", "known_error": "It wasn't checked against measurement; in our tests larger cells changed it by up to 0.52 eV, and may change it by more where the two atoms aren't neighbours or leave their sites."}, "notes": ["Two nearby atoms of unlike elements, from among Co and Ge, were exchanged in a ferrimagnetic supercell of 87 atoms that repeats every 10.3 Å, and all atoms were relaxed in the fixed cell.", "Only the neutral defect was calculated, though in a crystal with a gap a charged one may cost less.", "An element's sites are numbered in the order in which the structure lists them.", "The remaining notes are on the crystal's structure and ground state.", "In our tests on oxides, the gap in r²SCAN with a U missed measured ones by 0.5 eV on average, and was about as often too wide as too narrow.", "r²SCAN+U can choose the wrong magnetic order, or give one to a crystal that really has none."], "caution": "Some of these results are doubtful; see the notes after them.", "structure": {"cell": {"a": 5.961, "c": 28.994}, "sites": [["Co", "3a", 0, 0, 0], ["Co", "9d", 0.5, 0, 0.5], ["Co", "18h", 0.1633, 0.8367, 0.5853], ["Ge", "3b", 0, 0, 0.5], ["Ge", "6c", 0, 0, 0.311], ["O", "6c", 0, 0, 0.1236], ["O", "6c", 0, 0, 0.3727], ["O", "18h", 0.1496, 0.8504, 0.4622], ["O", "18h", 0.1639, 0.8361, 0.7079]], "relaxed_in": "r²SCAN+U (U = 2.3 eV on Co)", "starting_structure": "a measured one from the Crystallography Open Database"}, "values": {"energy_to_exchange_two_nearby_atoms_eV": 1.3}, "ground_state": {"method": "r²SCAN+U", "program": "dft", "energy_above_hull_meV_per_atom": 0, "magnetic_order": "ferrimagnetic"}, "notes_on_the_results": {"notes": ["Those differ slightly, which adds to the error of any difference between the runs, and can by itself fail a check.", "The cheapest pair is Co3–Ge2 (3.43 Å), whose exchange takes 1.30 eV.", "The mean distance to the atoms that were nearest to each site goes from 2.11 to 1.92 Å with Ge on Co3's site (6 O) and from 1.78 to 1.99 Å with Co on Ge2's site (4 O).", "The exchanged atoms' moments: Co −2.5 μB, against +2.6 on its own site. Each is counted in a sphere whose size follows the atom's shortest bond, so part of a change can come from that. It changes the crystal's net moment by −6.00 μB. The crystal's gap in r²SCAN+U is 2.40 eV, and the swap leaves 2.0 electrons in it, about 0.5 eV above the valence band. Further filled levels lie up to about 0.2 eV above the valence band.", "With a U, electrons can settle in several states. Those beside the swap weren't fully searched, and no start moved an electron between atoms, so a lower state may have been missed.", "A learned potential (PET-OMat) gave DFT its first guesses, and found no other low minimum by pushing the atoms around this pair, leaving aside any in which it goes back. Also relaxed: Co3–Ge2 (3.44 Å), 0.12 eV higher; another Co3–Ge2 (3.44 Å), 0.20 eV higher; Co2–Ge2 (4.52 Å), 0.36 eV higher; Co2–Ge2 (4.53 Å), 0.44 eV higher; Co2–Ge1 (2.98 Å), 0.74 eV higher; another Co2–Ge1 (2.98 Å), 0.77 eV higher; Co3–Ge1 (2.99 Å), 1.03 eV higher; another Co3–Ge1 (2.99 Å), 1.21 eV higher. Further pairs were relaxed only with that potential, which puts Co1–Ge1 (5.93 Å) higher, though it can misrank them, but can't rule out Co1–Ge2 (3.50 Å)."]}, "run_times": {"this_property": ["The learned potential PET-OMat, relaxations of a supercell with an antisite pair (87 atoms, 11 defect positions): 59 s on 16 vCPUs (AMD EPYC).", "r²SCAN+U relaxation in a fixed cell, 13 runs (87 atoms, 8 k-points, spin-polarised): from 1.8 min (7 steps) to 49 min (8 steps) on 16 vCPUs, summing to 1.8 h.", "r²SCAN+U single point, 11 runs (spin-polarised): from 31 s (29 atoms, 81 k-points) to 5.9 min (87 atoms, 8 k-points) on 16 vCPUs, summing to 32 min.", "r²SCAN+U single point (29 atoms, 24 k-points, spin-polarised): 40 s on 4 vCPUs (Intel Xeon).", "r²SCAN+U single point, with its SCF unconverged (87 atoms, 8 k-points, spin-polarised): 15 min on 16 vCPUs (Intel Xeon).", "r²SCAN+U single point (87 atoms, 8 k-points, spin-polarised): 22 min on 32 vCPUs (Intel Xeon).", "Together these used 53 vCPU-hours.", "Its runs, timed or not, include those on the perfect crystal."]}}